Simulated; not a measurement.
{"compound": "Bi(C3H5O)3", "formula": "C9H15BiO3", "g_per_mol": 380.2, "ligands_with_charges_guessed_from_their_bond_lengths": {"C3H5O": "C=CC[O-], bound by 1 O"}, "crystal": "The start is a measured structure (at 100 K, Christina Knispel et al., 2010, doi:10.1021/ic100171f; COD 4315408). Some of its sites were disordered, and only one of each was kept. As it's used here, it's in P-1 and is made of molecules that are joined by long bonds, with 8 C9H15BiO3 in a primitive cell.", "method": "Plane-wave PAW DFT in VASP 6.6.1, at 520 eV, without spin–orbit coupling. rev-vdW-DF2 relaxed the crystal, with its cell and in its starting symmetry unless a mode at Γ proved clearly unstable, and the free molecule. r²SCAN-D4, r²SCAN+rVV10 and, in all but the dearest crystals, PBE0-D4 are single points on those structures. The compound is taken to stay this crystal and to evaporate whole: melting, other crystal forms, the loss of a ligand and decomposition weren't calculated, so a value doesn't show that it can be sublimed. Each molecule is in a cube that keeps it over 9 Å from its images, with a dipole correction. The crystal's k-mesh is 2×2×1 for its energies, in a primitive cell of 12.4×12.7×16.9 Å, and repeats over at least 10.5 Å for its relaxation. PBE0's exact exchange is cut off at 7 Å in both phases. No larger or smaller molecule was tried in the vapour. Its vibrations weren't calculated, so it has no vapour pressure, and the crystal's stability is untested.", "known_errors": ["In a check against measurements, rev-vdW-DF2 met our marks for enthalpies and temperatures, but missed our mark for changes between like compounds. They're mostly halides, carbonyls, cyclopentadienyls and β-diketonates, with no amide or alkoxide. Some vibrations, single points and gases' shapes were redone after its first scores.", "On 69 measured crystals the enthalpy's mean error was 13% in rev-vdW-DF2, 13% in r²SCAN-D4, 19% in r²SCAN+rVV10 and 11% in PBE0-D4, with biases of +8%, +3%, +17% and +3%. Part of that is the measurements', as two of one compound differ by 13% on average, in the 39 that have several. In rev-vdW-DF2 the change between 92 like pairs was off by 14 kJ/mol (81% of its mean size), with the right sign in 40 of the 53 changes of 10 kJ/mol or more.", "On 29, the kelvins at which a measured pressure is reached were off by 8%, 12%, 8% and 12%, in that order of methods, and the pressures by a mean 1.0, 1.6, 1.0 and 1.7 powers of ten. For the 16 metal-organics, hypothetical packings included, log10 of the calculated pressure over the measured one averaged +1.2, +1.9, +0.1 and +2.4, and 9 M(acac)3's entropies of sublimation were 12 to 20% too high, which r²SCAN+rVV10's high enthalpies offset.", "Hypothetical packings were off by 24% in 25 enthalpies and 15% in 6 temperatures, in rev-vdW-DF2. The worst temperature, ZrBr4's, was off by -44%.", "A second DFT program, our DFT code, repeated 44 early crystals' static energies on the same structures. It differed by a mean 1.5% in r²SCAN+rVV10, but was always lower in rev-vdW-DF2: by 4 to 7% for compounds with carbon, and by up to 18% for halides.", "In small crystals, 680 eV (six tested) or finer grids (five) moved the static energies by 0.6% at most. Another 3 Å on the least vacuum and the mesh's least repeat (eleven) moved them by up to 0.3%, or 2% in SbI3. A larger cell for the vibrations moved six crystals' entropies by up to 1.6%, and their lowest optical modes by up to 7%, but in 39 whose first cell had forces of over 0.04 eV/Å it moved the entropy by up to 6%, and in 17 of those a low mode by 10 to 58%. ", "For a random 30 early molecules of over 35 atoms, a longer search of the gas's shapes, from another seed, gained at most 0.6 kJ/mol (0.3% of the static energy). "], "spin": {"net_unpaired_electrons": "0", "about": "No other spin of the crystal's own molecule was calculated."}, "sublimation": [{"change": "Bi(C3H5O)3, crystal → Bi(C3H5O)3, gas", "static_energy_kJ_per_mol": {"rev-vdW-DF2": 166.0, "r²SCAN-D4": 164.5, "r²SCAN+rVV10": 176.4, "PBE0-D4": 165.0, "range": "11.9 kJ/mol, 7% of their mean size"}, "enthalpy_at_298_K_kJ_per_mol_guessed_as_2RT_less": {"rev-vdW-DF2": 161.1, "r²SCAN-D4": 159.5, "r²SCAN+rVV10": 171.5, "PBE0-D4": 160.0, "range": "12.0 kJ/mol, 7% of their mean size"}}], "parts_of_the_first_static_energy_kJ_per_mol": {"parting_the_rigid_molecules_in_rev-vdW-DF2": 246.1, "their_relaxing_in_the_gas_in_rev-vdW-DF2": -80.1, "the_D4_term_of_r²SCAN-D4": 59.5, "the_D4_term_of_PBE0-D4": 109.3}, "in_rev-vdW-DF2": {"mean_bonds_Å": {"measured": {"Bi–O": 2.135}, "relaxed_crystal": {"Bi–O": 2.209}, "gas": {"Bi–O": 2.101}}, "crystal": {"density_g_per_cm3": 2.238, "short_contacts_between_molecules_Å": {"C···H": 2.52, "O···O": 2.56, "O···H": 2.3, "Bi···O": 2.45}, "space_group": "P-1", "hall_symbol": "-P 1", "cell_Å_and_degrees": [12.369, 12.65, 16.932, 99.657, 96.911, 117.484], "fractional_sites": "Bi 0.2736 0.1201 0.2218; Bi 0.9963 0.8005 0.2215; Bi 0.5204 0.4166 0.3960; Bi 0.6935 0.5979 0.2502; O 0.3483 0.1825 0.3540; O 0.4529 0.1440 0.2036; O 0.2295 0.9308 0.2299; O 0.0589 0.0004 0.2559; O 0.9751 0.7891 0.0922; O 0.8043 0.7797 0.1981; O 0.3926 0.3532 0.2716; O 0.3853 0.4577 0.4538; O 0.6018 0.6021 0.3713; O 0.8300 0.5663 0.1888; O 0.6869 0.4568 0.3153; O 0.8661 0.7370 0.3343; C 0.5307 0.1255 0.4208; C 0.6026 0.0609 0.1304; C 0.2572 0.6711 0.2339; C 0.4227 0.0878 0.4448; C 0.5664 0.1319 0.0981; C 0.2834 0.7853 0.2698; C 0.3152 0.1008 0.4060; C 0.4891 0.1828 0.1331; C 0.3181 0.8879 0.2277; C 0.9563 0.1483 0.2090; C 0.1369 0.9790 0.0272; C 0.5182 0.6928 0.0794; C 0.9609 0.1275 0.2838; C 0.1452 0.8764 0.0222; C 0.6323 0.7052 0.0828; C 0.0067 0.0468 0.3131; C 0.0622 0.7700 0.0538; C 0.7509 0.8150 0.1349; C 0.1994 0.3140 0.0947; C 0.2287 0.5669 0.4294; C 0.6184 0.8611 0.3199; C 0.3156 0.3732 0.1416; C 0.1820 0.4449 0.4116; C 0.6517 0.8069 0.3719; C 0.3455 0.4209 0.2333; C 0.2545 0.3787 0.4227; C 0.5629 0.6917 0.3930; C 0.9685 0.4569 0.1380; C 0.8258 0.2894 0.3870; C 0.1306 0.8761 0.4872; C 0.8765 0.4499 0.0835; C 0.8277 0.3857 0.3636; C 0.0068 0.8281 0.4646; C 0.7923 0.5002 0.1052; C 0.7355 0.3749 0.2927; C 0.9236 0.7100 0.4005; H 0.5465 0.1680 0.3691; H 0.6062 0.1142 0.4514; H 0.5764 0.0352 0.1866; H 0.6596 0.0271 0.1023; H 0.2585 0.6449 0.1691; H 0.2344 0.5999 0.2677; H 0.4083 0.0446 0.4965; H 0.5927 0.1570 0.0415; H 0.2819 0.8095 0.3350; H 0.2379 0.0084 0.3713; H 0.2774 0.1341 0.4547; H 0.5444 0.2857 0.1476; H 0.4076 0.1571 0.0828; H 0.4127 0.9648 0.2592; H 0.3223 0.8563 0.1634; H 0.9858 0.1042 0.1617; H 0.9201 0.2078 0.1923; H 0.0649 0.9884 0.0544; H 0.1974 0.0533 0.0018; H 0.5054 0.7658 0.1143; H 0.4337 0.6100 0.0422; H 0.9286 0.1712 0.3297; H 0.2148 0.8649 0.9926; H 0.6430 0.6307 0.0474; H 0.0775 0.1003 0.3721; H 0.9276 0.9697 0.3283; H 0.0104 0.6869 0.0012; H 0.1224 0.7482 0.0946; H 0.7312 0.8879 0.1631; H 0.8194 0.8534 0.0969; H 0.1201 0.2987 0.1230; H 0.1774 0.2782 0.0279; H 0.3284 0.6315 0.4544; H 0.1677 0.6065 0.4198; H 0.5203 0.8251 0.2906; H 0.6882 0.9433 0.3052; H 0.3953 0.3861 0.1138; H 0.0814 0.3840 0.3862; H 0.7509 0.8427 0.3992; H 0.4164 0.5201 0.2514; H 0.2605 0.4126 0.2536; H 0.2361 0.3146 0.3630; H 0.2159 0.3182 0.4646; H 0.4656 0.6587 0.3607; H 0.5655 0.7089 0.4597; H 0.9863 0.4999 0.2032; H 0.0290 0.4207 0.1196; H 0.8960 0.3007 0.4383; H 0.7534 0.1950 0.3553; H 0.1774 0.8292 0.4592; H 0.1898 0.9617 0.5349; H 0.8590 0.4069 0.0179; H 0.9008 0.4791 0.3971; H 0.9606 0.8761 0.4925; H 0.6945 0.4217 0.0908; H 0.7924 0.5602 0.0639; H 0.7819 0.3991 0.2414; H 0.6573 0.2792 0.2707; H 0.9796 0.6679 0.3787; H 0.8510 0.6425 0.4258"}, "gas": {"Bi(C3H5O)3": {"search": "The learned potential OrbMol-v2 relaxed 80 shaken starts, with any groups turned, and no other isomer tried. DFT relaxed the shape that it has in the crystal's start, and the potential's lowest. The second ended lower, by 14.2 kJ/mol.", "ligand_atoms_at_bonding_distance": "Bi has 3 O", "dipole_D": 2.84, "structure_Å": "Bi -0.180 -0.442 0.353; O 0.551 -1.737 -1.133; O 1.314 0.966 -0.157; O -1.675 0.328 -0.881; C 3.179 -1.757 1.061; C -0.612 2.963 1.924; C -2.753 2.773 -1.756; C 2.406 -2.470 0.234; C 0.599 2.537 1.547; C -1.978 2.046 -2.563; C 1.966 -1.988 -1.118; C 1.010 2.343 0.117; C -1.360 0.726 -2.212; H 3.445 -2.119 2.057; H 3.572 -0.782 0.761; H -1.367 3.235 1.182; H -0.886 3.062 2.976; H -2.995 2.419 -0.753; H -3.175 3.725 -2.080; H 2.003 -3.439 0.552; H 1.349 2.262 2.299; H -1.751 2.399 -3.576; H 2.528 -1.079 -1.399; H 2.149 -2.761 -1.885; H 0.216 2.719 -0.557; H 1.935 2.910 -0.099; H -1.723 -0.047 -2.920; H -0.263 0.786 -2.371"}}}, "run_times": ["r²SCAN single point on a molecule, to choose its spin, in VASP (28 atoms): 37 s on 16 vCPUs (AMD EPYC).", "rev-vdW-DF2 relaxation of a crystal and its cell in VASP (224 atoms): 1,510 s on 32 vCPUs (AMD EPYC).", "single points on a crystal, up to r²SCAN+rVV10, in VASP (224 atoms): 958 s on 32 vCPUs (Intel Xeon).", "single points on a crystal, up to PBE0, in VASP (224 atoms): 8,704 s on 32 vCPUs (AMD EPYC).", "rev-vdW-DF2 single point on a molecule in its crystal's shape, in VASP, 4 runs (28 atoms): 67 to 127 s each on 16 vCPUs (AMD EPYC).", "a search of a molecule's shapes, with the learned potential OrbMol-v2 (28 atoms): 186 s on 8 vCPUs (AMD EPYC).", "rev-vdW-DF2 relaxation of a molecule in VASP, 2 runs (28 atoms): 638 to 859 s each on 16 vCPUs (AMD EPYC).", "single points on a molecule, up to r²SCAN+rVV10, in VASP (28 atoms): 416 s on 16 vCPUs (AMD EPYC).", "single points on a molecule, up to PBE0, in VASP (28 atoms): 379 s on 16 vCPUs (AMD EPYC)."]}